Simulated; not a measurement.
{"formula": "Cd3Mn2Te5", "space_group": "I-4m2", "property": "relaxed structure and formation energy", "method": {"name": "r²SCAN+rVV10", "program": "dft"}, "notes": ["A learned potential took the relaxation's first steps, and DFT finished it. No distortion of lower symmetry was looked for, except any that an order of spins or orbitals brings, so the crystal may be unstable against one.", "The values with spin–orbit coupling rest on a further run, with no atom moved and the spins started along c. All the others leave it out.", "The hull is built from a list of measured and predicted phases of these elements, in the same method. Most of those were relaxed by a learned potential and then loosely by DFT, which in a few left the potential's cell as it was.", "In our tests the cohesive energies of 22 transition metals missed by 0.4 eV per atom on average, and a compound carries its elements' errors in proportion.", "A label such as Cd1 counts that element's sites, in the structure's order.", "The formation energy is relative to hcp Cd, antiferromagnetic δ-Mn (lower in r²SCAN+rVV10 than its usual form) and trigonal Te.", "Our list of phases has no other structure of this formula, so none was compared.", "Its gap is called direct or indirect in the zone of the magnetic cell, which is twice as large as the crystal's primitive cell and folds its bands.", "Without a U, the gap in r²SCAN+rVV10 of a compound with moments on an open d shell can be several times too narrow.", "With spin–orbit coupling a gap in r²SCAN+rVV10 is usually too narrow, so it needn't be nearer the real one than the gap without.", "r²SCAN+rVV10 can choose the wrong magnetic order, or give one to a crystal that really has none."], "caution": "Some of these results are doubtful; see the notes after them.", "values": {"formation_energy_eV_per_atom": -0.525, "energy_above_hull_meV_per_atom": 12, "cohesive_energy_eV_per_atom": 2.87, "band_gap_eV": 1.82, "gap_is_direct": true, "least_direct_gap_eV": 1.82, "density_g_per_cm3": 5.45, "volume_Å3_per_atom": 33.04, "magnetic_order": "antiferromagnetic", "kind_of_order_is_decided_in_this_method": true, "net_moment_μB_per_formula_unit": 0.0, "formation_energy_with_spin_orbit_eV_per_atom": -0.517, "band_gap_with_spin_orbit_eV": 1.62, "dimensions_of_bonding": 3, "is_polar": false, "nearest_neighbours_Å": {"Mn–Te": 2.72, "Cd–Te": 2.81}, "neighbours": {"Cd1": "4 Te at 2.82 Å [CdTe₄ tetrahedron]", "Cd2": "4 Te (2 at 2.81 and 2 at 2.82 Å) [CdTe₄ tetrahedron]", "Mn": "4 Te at 2.72 Å [MnTe₄ tetrahedron]", "Te1": "4 Cd at 2.81 Å", "Te2": "2 Mn at 2.72 Å and 2 Cd at 2.82 Å", "Te3": "2 Mn at 2.72 Å and 2 Cd at 2.82 Å"}, "lowest_mixture_of_other_formulas": [{"formula": "CdTe", "space_group": "F-43m", "share_of_atoms": 0.6, "formation_energy_eV_per_atom": -0.517, "structure_is_from": "the Materials Project"}, {"formula": "MnTe", "space_group": "P4/nmm", "share_of_atoms": 0.4, "formation_energy_eV_per_atom": -0.568, "structure_is_from": "our own calculations"}], "energy_above_that_mixture_meV_per_atom": 12}, "structure": {"cell": {"a": 4.543, "c": 32.017}, "sites": [["Cd", "2a", 0, 0, 0], ["Cd", "4e", 0, 0, 0.1981], ["Mn", "4e", 0, 0, 0.401], ["Te", "2c", 0, 0.5, 0.25], ["Te", "4f", 0, 0.5, 0.0522], ["Te", "4f", 0, 0.5, 0.6459]], "relaxed_in": "r²SCAN+rVV10", "before_relaxation": {"source": "a calculated one, made by putting other elements into a structure from the Materials Project or the Crystallography Open Database and relaxing it with the learned potential PET-OMat", "space_group": "I-4m2", "cell": {"a": 4.598, "c": 32.609}, "sites": [["Cd", "2a", 0, 0, 0], ["Cd", "4e", 0, 0, 0.198], ["Mn", "4e", 0, 0, 0.4011], ["Te", "2c", 0, 0.5, 0.25], ["Te", "4f", 0, 0.5, 0.0525], ["Te", "4f", 0, 0.5, 0.6453]]}}, "notes_on_the_results": {"notes": ["Through its 4 Te, Cd1 shares corners with 4 Cd (Cd–Te–Cd 107°) and 8 Mn. Through its 4 Te, Cd2 shares corners with 8 Cd (Cd–Te–Cd 107 to 110°) and 4 Mn. Through its 4 Te, Mn shares corners with 8 Cd and 4 Mn (Mn–Te–Mn 113°).", "The MnTe in the mixture lies 12 meV per atom below its usual form, which is in space group P6_3/mmc (COD 1537607).", "Its band edges weren't searched for again with spin–orbit coupling, so its gap with that may be too wide."], "on_the_method": {"known_error": "On compounds with a large volume per atom in our tests, it missed measured formation enthalpies by 0.06 eV per atom and volumes by 1.7% on average. Its competing phases and elements may have used any of our builds. Put on one zero, their energies agreed within 0.13 meV per atom in nine of ten, but about one magnetic run in fifty ended in another state."}}, "run_times": {"relaxation_and_ground_state": ["r²SCAN+rVV10 single point, 11 runs (spin-polarised): from 27 s (10 atoms, 25 k-points) to 82 s (10 atoms, 128 k-points) on 4 vCPUs (Intel Xeon), summing to 8.6 min.", "r²SCAN+rVV10 single point, 5 runs (spin-polarised): from 16 s (20 atoms, 36 k-points, light settings) to 47 s (40 atoms, 18 k-points, light settings) on 16 vCPUs (Intel Xeon), summing to 2.9 min.", "r²SCAN+rVV10 relaxation (10 atoms, 25 k-points, spin-polarised, 5 steps): 56 s on 4 vCPUs (Intel Xeon).", "r²SCAN+rVV10 relaxation (20 atoms, 24 k-points, spin-polarised, 4 steps): 17 s on 16 vCPUs (AMD EPYC).", "r²SCAN+rVV10 single point with band energies, 3 runs (20 atoms, spin-polarised): from 23 s (15 k-points, bands at 12 k-points) to 80 s (60 k-points, bands at 33 k-points) on 16 vCPUs, summing to 2.6 min.", "r²SCAN+rVV10+SOC single point with band energies (20 atoms, 15 k-points, bands at 12 k-points): 69 s on 16 vCPUs (Intel Xeon).", "Together these used 2.5 vCPU-hours."]}}